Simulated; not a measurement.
{"formula": "Sc6Co5Pt", "space_group": "Cmmm", "property": "Bader charges", "method": {"name": "r²SCAN, with Bader's analysis of the density", "program": "our DFT code", "known_error": "In our tests on over 100 crystals, our DFT code's and VASP's mean charges of an element differed by 0.01 e in the median, and by about 0.3 e at most, in perchlorates, where our DFT code's match a calculation with all the electrons."}, "notes": ["Sites are numbered by element in the order of the structure's list, and are given only where an element's atoms differ by 0.05 e or more.", "A Bader charge is not an oxidation state: in a salt it's usually smaller, and in an alloy it also counts how the atoms share the space.", "Our own script averages the atoms' charges, and gives any maximum of the density on a bond between two like atoms of a non-metal or metalloid to those atoms.", "Electrons between the atoms, as in an electride, count as an atom's unless the density has a maximum there.", "The values leave out spin–orbit coupling.", "The remaining notes are on the crystal's structure and ground state.", "r²SCAN can give a metal moments that are too large, or that the real one lacks, and can choose the wrong order."], "values": {"mean_charges_e": {"Sc": 1.47, "Co": -1.34, "Pt": -2.14}, "charges_of_unlike_sites_e": {"Co1": -1.23, "Co2": -1.51, "Co3": -1.22}, "mean_basin_volumes_Å3": {"Sc": 10.6, "Co": 20.1, "Pt": 26.8}}, "structure": {"cell": {"a": 4.487, "b": 13.446, "c": 6.342}, "sites": [["Sc", "4k", 0, 0, 0.2425], ["Sc", "8n", 0, 0.3301, 0.2468], ["Co", "2b", 0.5, 0, 0], ["Co", "4i", 0, 0.1655, 0], ["Co", "4j", 0, 0.1667, 0.5], ["Pt", "2c", 0.5, 0, 0.5]], "relaxed_in": "r²SCAN", "starting_structure": "a calculated one from the Alexandria database"}, "ground_state": {"method": "r²SCAN", "program": "our DFT code", "energy_above_hull_meV_per_atom": 0, "magnetic_order": "ferromagnetic"}, "run_times": {"this_property": ["Our DFT code, r²SCAN single point with Bader charges (12 atoms, 480 k-points, spin-polarised): 61 s on 16 vCPUs (AMD EPYC)."]}}